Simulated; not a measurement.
{"formula": "C5H5AuClNO", "space_group": "P-1", "property": "orbital make-up of the electronic states", "method": {"name": "r²SCAN+rVV10, with Löwdin's projections of the states", "program": "our DFT code", "known_error": "In our tests on 61 crystals, our DFT code and VASP agreed within 0.05 eV on a centre and 1 point on a share nine times in ten, but another choice of orbitals often changes a share by 10 to 60% of itself, and typically moves a centre by 0.1 eV, or by 0.3 for an early metal's d and 0.7 for a metal's p."}, "notes": ["Our DFT code projects the states on free atoms' orbitals, made orthogonal by Löwdin's method, and our own script averages over energy, so counts and shares are approximate.", "A shell's centre is the mean energy of the middle 80% of its filled states, over all its element's atoms, and its marks are the means around their 10% and 90% points. Its count includes its share of the bonds, so a formally empty shell has one too.", "Energies are from the valence-band top, and states are counted down to −12 eV. A shell may have gaps between its marks, so its centre is a mean and needn't be a level. Weight in a distant band can pull a mark far out, and the centre too.", "The shares of the highest filled and the lowest empty state are means over any states that are degenerate with them. Those within 0.3 eV can differ, since a flatter band nearby can outweigh that state.", "The rest of the states lies in shells that aren't named, such as most elements' outer s, or in no orbital, as between the atoms. Most metals' empty p shells aren't projected on, so their neighbours' counts and shares take in part of that weight.", "These states are calculated without spin–orbit coupling, which would split Au 5d.", "The remaining notes are on the crystal's structure and ground state.", "In a crystal of molecules, the gap in r²SCAN+rVV10 was typically 35 to 45% narrower than by G₀W₀ in our tests."], "caution": "Some of these results are doubtful; see the notes after them.", "values": {"filled_shells": {"N 2p": {"electrons_per_atom": 3.7, "centre_eV": -6.35, "lower_mark_eV": -9.6, "upper_mark_eV": -1.6}, "H 1s": {"electrons_per_atom": 0.6, "centre_eV": -7.16, "lower_mark_eV": -10.0, "upper_mark_eV": -4.7}, "Au 5d": {"electrons_per_atom": 9.5, "centre_eV": -2.29, "lower_mark_eV": -4.4, "upper_mark_eV": -1.1}, "C 2p": {"electrons_per_atom": 2.6, "centre_eV": -5.24, "lower_mark_eV": -9.8, "upper_mark_eV": -1.2}, "O 2p": {"electrons_per_atom": 4.1, "centre_eV": -6.01, "lower_mark_eV": -10.0, "upper_mark_eV": -2.8}, "Cl 3p": {"electrons_per_atom": 5.6, "centre_eV": -2.28, "lower_mark_eV": -4.2, "upper_mark_eV": -1.2}}, "shares_within_0.3_eV_of_the_valence_band_top_percent": {"Au 5d": 43, "C 2p": 14, "Cl 3p": 6, "H 1s": 1, "O 2p": 1, "the rest": 34}, "shares_within_0.3_eV_of_the_conduction_band_bottom_percent": {"C 2p": 68, "N 2p": 15, "O 2p": 6, "Au 5d": 4, "Cl 3p": 1, "the rest": 5}, "shares_of_the_highest_filled_state_percent": {"Au 5d": 43, "C 2p": 11, "Cl 3p": 9, "H 1s": 1, "O 2p": 1, "the rest": 35}, "shares_of_the_lowest_empty_state_percent": {"C 2p": 69, "N 2p": 15, "O 2p": 7, "Au 5d": 4, "the rest": 6}}, "structure": {"cell": {"a": 8.597, "b": 9.28, "c": 9.455, "alpha": 81.38, "beta": 67.77, "gamma": 82.08}, "sites": [["N", "2i", 0.0431, 0.2351, 0.1808], ["N", "2i", 0.2809, 0.9175, 0.2053], ["H", "2i", 0.0058, 0.5857, 0.1807], ["H", "2i", 0.091, 0.3077, 0.2199], ["H", "2i", 0.1232, 0.1861, 0.087], ["H", "2i", 0.2196, 0.4478, 0.9308], ["H", "2i", 0.24, 0.4467, 0.443], ["H", "2i", 0.2615, 0.9943, 0.2781], ["H", "2i", 0.3973, 0.9091, 0.1215], ["H", "2i", 0.4466, 0.8272, 0.493], ["H", "2i", 0.5036, 0.5971, 0.8253], ["H", "2i", 0.5136, 0.6101, 0.3105], ["Au", "2i", 0.05, 0.1705, 0.599], ["Au", "2i", 0.2003, 0.9621, 0.7994], ["C", "2i", 0.1115, 0.8019, 0.745], ["C", "2i", 0.1324, 0.609, 0.1065], ["C", "2i", 0.1699, 0.8249, 0.2278], ["C", "2i", 0.2133, 0.7219, 0.6195], ["C", "2i", 0.2165, 0.7179, 0.1215], ["C", "2i", 0.2423, 0.5386, 0.9776], ["C", "2i", 0.2678, 0.5456, 0.4725], ["C", "2i", 0.3683, 0.741, 0.5058], ["C", "2i", 0.3866, 0.6091, 0.9219], ["C", "2i", 0.4025, 0.6279, 0.4111], ["O", "2i", 0.1517, 0.5998, 0.5989], ["O", "2i", 0.3744, 0.7166, 0.0074], ["Cl", "2i", 0.2998, 0.1784, 0.3853], ["Cl", "2i", 0.3137, 0.1453, 0.8625]], "relaxed_in": "r²SCAN+rVV10", "starting_structure": "a measured one from the Crystallography Open Database"}, "ground_state": {"method": "r²SCAN+rVV10", "program": "our DFT code", "energy_above_hull_meV_per_atom": 332, "magnetic_order": "none"}, "notes_on_the_results": {"notes": ["What a shell has below the lowest energy that is counted, as in the 2s bands of N, O and F, is left out, so its count can be short. That limit may run through a band here, so the marks and centres of O 2p may depend on it."]}, "run_times": {"this_property": ["Our DFT code, r²SCAN+rVV10 single point with density of states (56 atoms, 36 k-points, 294-point k-mesh for the density of states): 4.6 min on 16 vCPUs (Intel Xeon)."]}}